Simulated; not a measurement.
{"formula": "K2Sc2ZrS6", "space_group": "C2/m", "property": "orbital make-up of the electronic states", "method": {"name": "r²SCAN+rVV10, with Löwdin's projections of the states", "program": "our DFT code", "known_error": "In our tests on 61 crystals, our DFT code and VASP agreed within 0.05 eV on a centre and 1 point on a share nine times in ten, but another choice of orbitals often changes a share by 10 to 60% of itself, and typically moves a centre by 0.1 eV, or by 0.3 for an early metal's d and 0.7 for a metal's p."}, "notes": ["Our DFT code projects the states on free atoms' orbitals, made orthogonal by Löwdin's method, and our own script averages over energy, so counts and shares are approximate.", "A shell's centre is the mean energy of the middle 80% of its filled states, over all its element's atoms, and its marks are the means around their 10% and 90% points. Its count includes its share of the bonds, so a formally empty shell has one too.", "Energies are from the valence-band top, and states are counted down to −17 eV. A shell may have gaps between its marks, so its centre is a mean and needn't be a level. Weight in a distant band can pull a mark far out, and the centre too.", "The shares of the highest filled and the lowest empty state are means over any states that are degenerate with them. Those within 0.3 eV can differ, since a flatter band nearby can outweigh that state.", "The rest of the states lies in shells that aren't named, such as most elements' outer s, or in no orbital, as between the atoms. Most metals' empty p shells aren't projected on, so their neighbours' counts and shares take in part of that weight.", "The d shell of Sc is wide enough to take in part of the neighbours' states, so its weight in the filled states can be too high.", "The remaining notes are on the crystal's structure and ground state.", "The gap in r²SCAN+rVV10 is typically 20 to 30% too narrow, by our tests."], "structure": {"cell": {"a": 6.477, "b": 11.212, "c": 7.714, "beta": 106.37}, "sites": [["K", "4g", 0, 0.1674, 0], ["Sc", "4h", 0, 0.3332, 0.5], ["Zr", "2c", 0, 0, 0.5], ["S", "4i", 0.2674, 0, 0.308], ["S", "8j", 0.2305, 0.1653, 0.6923]], "relaxed_in": "r²SCAN+rVV10", "starting_structure": "a calculated one from the Alexandria database"}, "values": {"filled_shells": {"K 3p": {"electrons_per_atom": 6.0, "centre_eV": -13.15, "lower_mark_eV": -13.3, "upper_mark_eV": -12.7}, "Sc 3d": {"electrons_per_atom": 1.6, "centre_eV": null, "lower_mark_eV": null, "upper_mark_eV": -1.2}, "Zr 4d": {"electrons_per_atom": 2.5, "centre_eV": null, "lower_mark_eV": null, "upper_mark_eV": -1.8}, "S 3p": {"electrons_per_atom": 4.9, "centre_eV": -2.0, "lower_mark_eV": -3.3, "upper_mark_eV": -0.7}}, "shares_within_0.3_eV_of_the_valence_band_top_percent": {"S 3p": 95, "Sc 3d": 2, "Zr 4d": 1, "the rest": 2}, "shares_within_0.3_eV_of_the_conduction_band_bottom_percent": {"Sc 3d": 41, "Zr 4d": 37, "S 3p": 13, "the rest": 10}, "shares_of_the_highest_filled_state_percent": {"S 3p": 99, "the rest": 1}, "shares_of_the_lowest_empty_state_percent": {"Sc 3d": 42, "Zr 4d": 35, "S 3p": 12, "the rest": 11}}, "ground_state": {"method": "r²SCAN+rVV10", "program": "our DFT code", "energy_above_hull_meV_per_atom": 0, "magnetic_order": "none"}, "notes_on_the_results": {"notes": ["Part of Sc 3d lies far down, among the s bands, which pull its lower mark down to −8.9 eV, and can pull its centre too, which comes out at −2.55 eV, so neither is given as a value.", "Part of Zr 4d lies far down, among the s bands, which pull its lower mark down to −9.9 eV, and can pull its centre too, which comes out at −3.21 eV, so neither is given as a value.", "The highest energy at which K 3p holds most of the states is −12.95 eV, and the next band begins 0.25 eV above that."]}, "run_times": {"this_property": ["Our DFT code, r²SCAN+rVV10 single point with density of states (11 atoms, 100 k-points, 800-point k-mesh for the density of states): 32 s on 16 vCPUs (Intel Xeon)."]}}